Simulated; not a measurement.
{"formula": "Cu3Zn2", "space_group": "Fdd2", "property": "relaxed structure and formation energy", "method": {"name": "r²SCAN", "program": "dft", "known_error": "On alloys and other crystals with few anions or none in our tests, it missed measured formation enthalpies by 0.05 eV per atom and volumes by 1.5% on average. Its competing phases and elements may have used any of our builds. Put on one zero, their energies agreed within 0.13 meV per atom in nine of ten, but about one magnetic run in fifty ended in another state."}, "notes": ["A learned potential took the relaxation's first steps, and DFT finished it. No distortion of lower symmetry was looked for, except any that an order of spins or orbitals brings, so the crystal may be unstable against one.", "The hull is built from a list of measured and predicted phases of these elements, in the same method. Most of those were relaxed by a learned potential and then loosely by DFT, which in a few left the potential's cell as it was.", "In our tests the cohesive energies of 22 transition metals missed by 0.4 eV per atom on average, and a compound carries its elements' errors in proportion.", "The states at the Fermi level are averaged over about 0.1 eV.", "A label such as Cu1 counts that element's sites, in the structure's order.", "The formation energy is relative to fcc Cu and hcp Zn.", "Our list of phases has no other structure of this formula, so none was compared."], "values": {"formation_energy_eV_per_atom": -0.081, "energy_above_hull_meV_per_atom": 16, "cohesive_energy_eV_per_atom": 3.01, "band_gap_eV": 0.0, "states_at_fermi_level_per_eV_per_atom": 0.22, "unenhanced_sommerfeld_coefficient_mJ_per_K2_per_mol_of_atoms": 0.51, "density_g_per_cm3": 8.68, "volume_Å3_per_atom": 12.29, "magnetic_order": "none", "dimensions_of_bonding": 3, "is_polar": true, "nearest_neighbours_Å": {"Cu–Zn": 2.48}, "neighbours": {"Cu1": "6 Zn (2 at 2.48, 2 at 2.49 and 2 at 2.62 Å) and 6 Cu (2 at 2.52, 2 at 2.76 and 2 at 2.80 Å) [distorted anticuboctahedron]", "Cu2": "6 Zn at 2.50 to 2.78 Å and 6 Cu at 2.52 to 2.80 Å", "Zn": "9 Cu at 2.48 to 2.78 Å and 2 Zn at 2.68 Å"}, "lowest_mixture_of_other_formulas": [{"formula": "Cu3Zn", "space_group": "Pm-3m", "share_of_atoms": 0.59, "formation_energy_eV_per_atom": -0.076, "structure_is_by_analogy": true}, {"formula": "Cu5Zn8", "space_group": "I-43m", "share_of_atoms": 0.41, "formation_energy_eV_per_atom": -0.126, "structure_is_from": "the Materials Project"}], "energy_above_that_mixture_meV_per_atom": 16}, "structure": {"cell": {"a": 8.595, "b": 12.268, "c": 4.663}, "sites": [["Cu", "8a", 0, 0, 0], ["Cu", "16b", 0.0424, 0.0992, 0.466], ["Zn", "16b", 0.0293, 0.2, 0.9326]], "relaxed_in": "r²SCAN", "before_relaxation": {"source": "a calculated one from the Alexandria database", "space_group": "Fdd2", "cell": {"a": 8.697, "b": 12.472, "c": 4.752}, "sites": [["Cu", "8a", 0, 0, 0], ["Cu", "16b", 0.0431, 0.099, 0.4638], ["Zn", "16b", 0.03, 0.2, 0.9294]]}}, "notes_on_the_results": {"notes": ["The relaxed crystal is itself among the listed phases, one from Alexandria.", "No lower state came from starting with parallel spins."]}, "run_times": {"relaxation_and_ground_state": ["The learned potential PET-MAD, first guess at the structure, which DFT may not use (10 atoms): 15 s on 4 vCPUs (Intel Xeon).", "r²SCAN single point, 5 runs (10 atoms): from 9 s (256 k-points, light settings) to 36 s (768 k-points) on 4 vCPUs (Intel Xeon), summing to 1.9 min.", "r²SCAN relaxation (10 atoms, 324 k-points, 5 steps): 28 s on 4 vCPUs (Intel Xeon 6975P-C).", "r²SCAN relaxation (10 atoms, 768 k-points, 5 steps): 4 s on one H100 GPU.", "r²SCAN single point with band energies (10 atoms, 480 k-points, bands at 313 k-points): 79 s on 4 vCPUs (Intel Xeon).", "Together these used 16 vCPU-minutes and 4 s of an H100."]}}